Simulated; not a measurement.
{"formula": "NaCaHoH6", "space_group": "P-6", "property": "band gap", "method": {"name": "HSE06, without phonons or spin–orbit coupling", "program": "our DFT code", "known_error": "In our tests on crystals other than halides to which it gave 4 to 6 eV, HSE06 missed 14 measured band gaps by 0.4 eV on average, nearly always too narrow, and 28 edges of absorption by as much, either way."}, "notes": ["HSE06's band edges were sought on its k-mesh, at points where the ground state's bands lie at or near their edges, and where its own levels pointed to a narrower gap. So a place that symmetry doesn't fix is usually taken from those bands, and is only rough.", "Real 4f levels can lie within the gap, and absorb light below it.", "Coordinates of k are in the reciprocal axes of the conventional cell.", "The remaining notes are on the crystal's structure and ground state.", "Ho is calculated as trivalent, with its 4f electrons held in the core, so their moment and levels are left out. Its PAW file is pslibrary's, regenerated with an added f projector that was set by agreement with VASP."], "caution": "The crystal's structure or ground state is in some doubt; see the notes after the results.", "values": {"band_gap_eV": 4.22, "gap_type": "indirect", "valence_top_at": "M", "conduction_bottom_at": "near k = (0.33, 0.33, 0.32)", "least_direct_gap_eV": 4.74, "least_direct_gap_at": "M"}, "structure": {"cell": {"a": 5.791, "c": 3.456}, "sites": [["Na", "1a", 0, 0, 0], ["Ca", "1c", "1/3", "2/3", 0], ["Ho", "1f", "2/3", "1/3", 0.5], ["H", "3j", 0.4255, 0.0996, 0], ["H", "3k", 0.0656, 0.6954, 0.5]], "relaxed_in": "r²SCAN", "starting_structure": "a calculated one, made by putting other elements into a structure from the Materials Project or the Crystallography Open Database and relaxing it with the learned potential PET-OMat"}, "ground_state": {"method": "r²SCAN", "program": "our DFT code", "energy_above_hull_meV_per_atom": 0, "band_gap_eV": 3.65, "magnetic_order_without_4f_moments": "none"}, "notes_on_the_results": {"notes": ["The remaining notes are on the crystal's structure and ground state.", "The crystal's relaxation moved far from the starting structure.", "The crystal's relaxation began in space group P3 with 9 atoms in the primitive cell, and ended within 0.03 Å of the higher symmetry of space group P-6."]}, "run_times": {"this_property": ["Our DFT code, HSE06 single point with band energies (9 atoms, 48 k-points, bands at 5 k-points): 25 s on 16 vCPUs (Intel Xeon)."]}}